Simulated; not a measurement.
{"formula": "BaB4O7", "space_group": "Pnma", "property": "Seebeck coefficient against doping and temperature", "of": {"carriers": "electrons"}, "method": {"name": "Boltzmann equation at a constant relaxation time, on HSE06's bands with spin–orbit coupling, as our own script fitted them to its levels and r²SCAN's", "program": "The DFT code and BoltzTraP2 26.3.1", "known_error": "In our only tests with gaps over 1 eV in r²SCAN, on three oxides and TiCoSb, whose gaps reach 2.2 eV, it fell short of all 14 measured coefficients, typically by a third. Our checks add no k-points between the lines that a note describes, so a value can occasionally be off by several times what they show, above all where many bands cross near an edge, as in a supercell."}, "notes": ["Each mass is that of one parabolic band with as many electrons and the same conductivity or Seebeck coefficient.", "The values without an axis are for grains of all orientations side by side.", "While one sign of carrier conducts, the coefficient depends on how the relaxation time changes with energy, and not on its length. The second set of values has scattering in proportion to the density of states, which in doped crystals missed measurements by more, nearly always falling short, and sometimes had the wrong sign.", "The highest power factor is sought among the dopings of 10¹⁷ to 10²¹ per cm³ that give the coefficient the carriers' own sign, and leave the Fermi level within 0.5 eV of the gap.", "Doping only moves the Fermi level in the static crystal's bands, which is crude at 10²¹ per cm³. Phonon drag and polarons are left out, and whether the crystal can be so doped or so heated isn't calculated.", "The remaining notes are on the crystal's structure and ground state.", "The measured crystal that matches it was made under high pressure, and may be only metastable at normal pressure.", "The gap in r²SCAN is typically 20 to 30% too narrow, by our tests."], "structure": {"cell": {"a": 9.014, "b": 10.997, "c": 4.306}, "sites": [["Ba", "4c", 0.1473, 0.25, 0.2297], ["B", "8d", 0.0894, 0.6264, 0.2062], ["B", "8d", 0.1578, 0.0005, 0.7216], ["O", "4c", 0.3665, 0.25, 0.7861], ["O", "8d", 0.0634, 0.1045, 0.7041], ["O", "8d", 0.1089, 0.6059, 0.8748], ["O", "8d", 0.1957, 0.538, 0.3777]], "relaxed_in": "r²SCAN", "starting_structure": "a measured one from the Crystallography Open Database"}, "values": {"net_doping_per_cm3": [1e+18, 1e+19, 1e+20, 1e+21], "seebeck_coefficient_microvolt_per_K": {"300 K": [-614, -416, -224, -72], "600 K": [-698, -500, -304, -121], "900 K": [-743, -544, -347, -157]}, "seebeck_coefficient_with_scattering_by_density_of_states_microvolt_per_K": {"300 K": [-558, -360, -171, -47], "600 K": [-648, -450, -256, -91], "900 K": [-701, -502, -306, -125]}, "seebeck_coefficient_by_axis_microvolt_per_K": {"a": {"300 K": [-578, -380, -185, -14], "600 K": [-645, -446, -249, null], "900 K": [-696, -498, -301, null]}, "b": {"300 K": [-619, -422, -232, -77], "600 K": [-703, -505, -308, -119], "900 K": [-743, -544, -346, null]}, "c": {"300 K": [-626, -428, -235, -79], "600 K": [-710, -512, -315, -131], "900 K": [-753, -554, -356, -164]}}, "conductivity_over_relaxation_time_1e18_per_ohm_m_s": {"300 K": [0.016, 0.16, 1.6, 13], "600 K": [0.014, 0.14, 1.4, 12], "900 K": [0.012, 0.12, 1.2, 11]}, "conductivity_over_relaxation_time_by_axis_1e18_per_ohm_m_s": {"a": {"300 K": [0.0099, 0.098, 0.91, 3.8], "600 K": [0.0059, 0.059, 0.55, 3.1], "900 K": [0.004, 0.04, 0.38, null]}, "b": {"300 K": [0.018, 0.18, 1.8, 17], "600 K": [0.016, 0.16, 1.6, 14], "900 K": [0.014, 0.14, 1.4, null]}, "c": {"300 K": [0.021, 0.21, 2.1, 20], "600 K": [0.02, 0.2, 2.0, 18], "900 K": [0.018, 0.18, 1.8, 17]}}, "fermi_level_above_the_conduction_band_bottom_eV": {"300 K": [-0.12, -0.06, 0.01, 0.12], "600 K": [-0.3, -0.18, -0.05, 0.11], "900 K": [-0.5, -0.32, -0.14, 0.08]}, "conductivity_mass_in_electron_masses": {"300 K": [1.7, 1.7, 1.8, 2.1], "600 K": [2.0, 2.0, 2.0, 2.3], "900 K": [2.3, 2.3, 2.3, 2.6]}, "seebeck_mass_in_electron_masses": {"300 K": [2.5, 2.5, 2.5, 2.5], "600 K": [2.4, 2.4, 2.4, 2.3], "900 K": [2.3, 2.3, 2.3, 2.2]}, "highest_power_factor_over_relaxation_time_1e10_W_per_m_K2_s": {"300 K": 9.5, "600 K": 19, "900 K": 27}, "doping_at_that_power_factor_per_cm3": {"300 K": 3e+20, "600 K": 5e+20, "900 K": 8e+20}, "seebeck_coefficient_at_that_power_factor_microvolt_per_K": {"300 K": -145, "600 K": -170, "900 K": -175}, "gap_of_these_bands_eV": 8.39}, "ground_state": {"method": "r²SCAN", "program": "dft", "energy_above_hull_meV_per_atom": 0, "magnetic_order": "none"}, "notes_on_the_results": {"notes": ["The bands are r²SCAN's, corrected by a fit to HSE06's own levels at 36 k-points. Near the edges the fit misses a point that is left out of it by about 2 meV, on average.", "The bands have a gap of 8.39 eV, against a gap of 7.21 eV in r²SCAN with spin–orbit coupling.", "Within 0.3 eV of their bottom, the conduction bands have minima at Γ (one valley, shared by 2 bands).", "The sums count the calculated bands' states within 1.2 eV of the band edges, with BoltzTraP2's limit on the Fermi function's argument (fd._FD_XMAX) set to 60. For the second set, our script finds the mean squared velocity at each energy in bins of 0.005 meV, on up to eight randomly shifted k-meshes.", "BoltzTraP2 interpolated the bands from 345 k-points that symmetry leaves distinct, and misses further points near the edges by about 1 meV. The crystal's lattice planes lie up to 11.0 Å apart, so each k-point near a band edge was put on a line of 12 across the zone, at right angles to those planes. As a check, the sums were repeated with lines of half as many, and with a Fourier series that is smoother from one line to the next, each time with other random shifts. That changes the given tables of Seebeck coefficients and conductivities by 5% or less, with a coefficient's size taken as at least 86 μV/K and at most 500. Any that it changes by over 5%, or doesn't give, is null, as is an axis's coefficient wherever its conductivity is. So is any mass or power factor that rests on one, or itself changes by over 10%, or whose best doping isn't settled."]}, "run_times": {"this_property": ["r²SCAN+SOC single point with band energies, 8 runs (48 atoms, 24 k-points): from 24 s (bands at 6 k-points) to 72 s (bands at 43 k-points) on 16 vCPUs (AMD EPYC), summing to 6.3 min.", "Gaussian-process model of a hybrid's correction to the bands, 3 runs: 1 to 2 s each on 4 vCPUs (Intel Xeon), summing to 4 s.", "HSE06+SOC single point with band energies, 5 runs (48 atoms, 8 k-points, bands at 6 k-points, light settings): 90 s to 2.0 min each on 32 vCPUs (AMD EPYC), summing to 8.4 min.", "r²SCAN+SOC single point with band energies, 4 runs (48 atoms, 24 k-points): from 83 s to 4.5 min (both of those: bands at 50 k-points) on 16 vCPUs (Intel Xeon), summing to 13 min.", "BoltzTraP2, band interpolation and Boltzmann transport, 3 runs (48 atoms, 26 bands): from 34 s (345 irreducible k-points) to 36 s (212 irreducible k-points) on 4 vCPUs (AMD EPYC), summing to 1.8 min.", "BoltzTraP2, band interpolation and search for valleys (48 atoms, 26 bands, 149 irreducible k-points): 4 s on 4 vCPUs (AMD EPYC).", "Together these used 9.7 vCPU-hours."]}}